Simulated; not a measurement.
{"formula": "Na3Ir(NO2)6", "space_group": "R-3m", "property": "Seebeck coefficient against doping and temperature", "of": {"carriers": "holes"}, "method": {"name": "Boltzmann equation at a constant relaxation time, on HSE06's bands with spin–orbit coupling, as our own script fitted them to its levels and r²SCAN's", "program": "The DFT code and BoltzTraP2 26.3.1", "known_error": "In our only tests with gaps over 1 eV in r²SCAN, on three oxides and TiCoSb, whose gaps reach 2.2 eV, it fell short of all 14 measured coefficients, typically by a third."}, "notes": ["BoltzTraP2 interpolated the bands from 82 k-points that symmetry leaves distinct, and misses further points near the edges by about 1 meV.", "Each mass is that of one parabolic band with as many holes and the same conductivity or Seebeck coefficient.", "The values without an axis are for grains of all orientations side by side.", "While one sign of carrier conducts, the coefficient depends on how the relaxation time changes with energy, and not on its length. The second set of values has scattering in proportion to the density of states, which in doped crystals missed measurements by more, nearly always falling short, and sometimes had the wrong sign.", "Doping only moves the Fermi level in the static crystal's bands, which is crude at 10²¹ per cm³. Phonon drag and polarons are left out, and whether the crystal can be so doped or so heated isn't calculated.", "The remaining notes are on the crystal's structure and ground state.", "In our tests on compounds of Rh, Ir, Pd, Pt or Au with oxygen or a halogen, the gap in r²SCAN was typically 30 to 50% narrower than HSE06's, which may itself be too wide."], "caution": "Some of these results are doubtful; see the notes after them.", "structure": {"cell": {"a": 7.945, "c": 14.698}, "sites": [["Na", "3a", 0, 0, 0], ["Na", "6c", 0, 0, 0.2327], ["Ir", "3b", 0, 0, 0.5], ["N", "18h", 0.1256, 0.8744, 0.5771], ["O", "18h", 0.1243, 0.8757, 0.6608], ["O", "18h", 0.1283, 0.8717, 0.1292]], "relaxed_in": "r²SCAN", "starting_structure": "a calculated one from the Materials Project"}, "values": {"net_doping_per_cm3": [1e+18, 1e+19, 1e+20, 1e+21], "seebeck_coefficient_microvolt_per_K": {"300 K": [707, 509, 318, 141], "600 K": [777, 579, 381, 183], "900 K": [800, 602, 403, 202]}, "seebeck_coefficient_with_scattering_by_density_of_states_microvolt_per_K": {"300 K": [580, 384, 200, 94], "600 K": [730, 532, 338, 169], "900 K": [786, 588, 390, 201]}, "seebeck_coefficient_by_axis_microvolt_per_K": {"a": {"300 K": [698, 500, 308, 132], "600 K": [771, 572, 374, 178], "900 K": [798, 599, 401, 201]}, "c": {"300 K": [722, 525, 333, 154], "600 K": [786, 588, 389, 189], "900 K": [803, 605, 406, 204]}}, "conductivity_over_relaxation_time_1e18_per_ohm_m_s": {"300 K": [0.009, 0.089, 0.88, 8.0], "600 K": [0.007, 0.07, 0.69, 6.4], "900 K": [0.0057, 0.057, 0.56, 5.3]}, "conductivity_over_relaxation_time_by_axis_1e18_per_ohm_m_s": {"a": {"300 K": [0.0084, 0.084, 0.82, 7.1], "600 K": [0.0061, 0.061, 0.61, 5.5], "900 K": [0.0049, 0.049, 0.48, 4.5]}, "c": {"300 K": [0.01, 0.1, 0.99, 9.7], "600 K": [0.0086, 0.086, 0.86, 8.2], "900 K": [0.0072, 0.072, 0.72, 6.8]}}, "fermi_level_below_the_valence_band_top_eV": {"300 K": [-0.13, -0.07, -0.01, 0.07], "600 K": [-0.34, -0.22, -0.1, 0.03], "900 K": [-0.57, -0.39, -0.21, -0.02]}, "conductivity_mass_in_electron_masses": {"300 K": [3.1, 3.1, 3.2, 3.5], "600 K": [4.0, 4.0, 4.1, 4.4], "900 K": [5.0, 5.0, 5.0, 5.4]}, "seebeck_mass_in_electron_masses": {"300 K": [5.2, 5.2, 5.4, 5.6], "600 K": [4.5, 4.5, 4.5, 4.1], "900 K": [3.6, 3.6, 3.6, 3.3]}, "highest_power_factor_over_relaxation_time_1e10_W_per_m_K2_s": {"300 K": 16, "600 K": 21, "900 K": 22}, "doping_at_that_power_factor_per_cm3": {"300 K": 7e+20, "600 K": 9e+20, "900 K": 1e+21}, "seebeck_coefficient_at_that_power_factor_microvolt_per_K": {"300 K": 165, "600 K": 189, "900 K": 202}, "gap_of_these_bands_eV": 4.35}, "ground_state": {"method": "r²SCAN", "program": "dft", "energy_above_hull_meV_per_atom": 72, "magnetic_order": "none"}, "notes_on_the_results": {"notes": ["The bands are r²SCAN's, corrected by a fit to HSE06's own levels at 36 k-points. Near the edges the fit misses a point that is left out of it by about 4 meV, on average.", "The bands have a gap of 4.35 eV, against a gap of 2.95 eV in r²SCAN with spin–orbit coupling.", "Within 0.3 eV of their top, the valence bands have maxima at the zone-boundary point k = (0, 0, 1.5) (one valley) and at the zone-boundary point k = (0, 0, 1.5) (one valley, 0.13 eV lower). Here k is in the reciprocal axes of the conventional cell. Valleys with a barrier of under 15 meV between them count as one.", "The highest power factor is sought among the dopings of 10¹⁷ to 10²¹ per cm³ that give the coefficient the carriers' own sign, and leave the Fermi level within 0.5 eV of the gap. At 900 K it is still rising at one of those limits."]}, "run_times": {"this_property": ["r²SCAN+SOC single point with band energies, 4 runs (22 atoms, 50 k-points): from 17 s (bands at 6 k-points) to 51 s (bands at 74 k-points) on 16 vCPUs (Intel Xeon), summing to 1.9 min.", "Gaussian-process model of a hybrid's correction to the bands, 3 runs: 1 to 2 s each on 4 vCPUs (Intel Xeon), summing to 5 s.", "HSE06+SOC single point with band energies, 4 runs (22 atoms, 3×3×3 k-mesh, light settings): from 83 s (bands at 6 k-points) to 3.1 min (bands at 9 k-points) on 32 vCPUs (Intel Xeon), summing to 11 min.", "BoltzTraP2, band interpolation and Boltzmann transport (22 atoms, 15 bands, 82 irreducible k-points): 5 s on 4 vCPUs (Intel Xeon).", "BoltzTraP2, band interpolation and search for valleys (22 atoms, 15 bands, 82 irreducible k-points): 2 s on 4 vCPUs (Intel Xeon).", "Together these used 6.1 vCPU-hours."]}}